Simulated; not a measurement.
{"formula": "Sr5AuZn2", "space_group": "I4/mcm", "property": "optical response and colour of a metal", "method": {"name": "r²SCAN", "program": "dft", "known_error": "In our tests on 21 metals, its reflectance near 633 nm missed the measured one by 4 percentage points in the median, but by 19 to 28 in copper, TiN and AuAl₂, and in an earlier test by 38 in VN."}, "notes": ["The spectrum is that of independent particles, without local fields or spin–orbit coupling. The free electrons' damping isn't calculated, but taken as 0.1 eV. The transitions between bands are smeared by 0.1 eV, and their lifetimes, which would smooth peaks and dips, are left out.", "A reflectance is a flat surface's at normal incidence, and the colour is that of its mirror reflection in daylight. They and ε are means over polarisations. The film is free-standing and has that mean ε, and the sunlight is AM1.5G. The sphere is far smaller than the wavelength, and a value for a range is a mean over photon energy.", "The lowest plasmon is taken as the first energy at which ε₁ rises through zero with an ε₂ under 2, or under 5 if that zero is sharp. The strongest peak of energy loss can lie far higher. Over 8 eV ε₁ often grazes zero, so the plasmon can be many eV wide, and another zero could have counted. Its energy hasn't been tested against measurement."], "values": {"unscreened_plasma_energy_of_free_electrons_eV": 2.26, "least_unscreened_plasma_energy_over_polarisations_eV": 1.82, "polarisation_of_plasmon_and_onset": "across c", "lowest_plasmon_eV": 8.87, "interband_onset_eV": null, "reflectance_percent": {"450 nm": 63, "550 nm": 66, "633 nm": 65, "650 nm": 65}, "permittivity_at_633_nm": {"ε1": -8.5, "ε2": 10}, "interband_ε2": {"0.5 eV": 54, "0.75 eV": 45, "1 eV": 36, "1.25 eV": 28, "1.5 eV": 19, "2 eV": 9.7, "3 eV": 2.5, "5 eV": 3.6}, "plasmonic_quality_−ε1/ε2_at_633_nm": 0.84, "colour_CIELAB": {"L*": 85, "a*": -3, "b*": 3, "C*": 5}, "sunlight_absorbed_by_an_opaque_piece_percent": 35, "daylight_through_a_10_nm_film_percent": 43, "width_of_hyperbolic_range_eV": 0.0, "absorption_of_a_small_sphere_in_water_um2_per_um3": {"400 to 700 nm": 49, "700 to 1350 nm": 5.7}, "mean_interband_ε2_from_800_to_2500_nm": 35}, "structure": {"cell": {"a": 7.955, "c": 17.478}, "sites": [["Sr", "4c", 0, 0, 0], ["Sr", "16l", 0.1791, 0.6791, 0.1501], ["Au", "4a", 0, 0, 0.25], ["Zn", "8h", 0.3919, 0.8919, 0]], "relaxed_in": "r²SCAN", "starting_structure": "a calculated one from the Alexandria database"}, "ground_state": {"method": "r²SCAN", "program": "dft", "energy_above_hull_meV_per_atom": 28, "magnetic_order": "none"}, "notes_on_the_results": {"notes": ["The free electrons' plasma energy is 2.26 eV (2.4 across c and 1.8 along c). The plasmon is given for light polarised across c, where the crystal conducts best. That polarisation's ε₁ first rises through zero at 4.30 eV, but with an ε₂ of 2.1 that is too damped to count as a plasmon. With such a loss a zero counts only if its width is under a fifth of its energy, and this one's width is 0.98 eV. The lowest zero that is sharp, or has little loss, is the plasmon at 8.87 eV.", "Up to 8 eV, the mean ε₂ of the transitions between bands has local peaks of 3.9 at 3.7 eV and 3.7 at 4.9 eV. For light polarised across c, the ε₂ of the transitions between bands is already over 1 at 0.3 eV, the lowest energy that is looked at, so no onset is given. A clear window, in which it stays under 1 just above the plasmon, is looked for only where the plasmon lies under 5 eV.", "At 633 nm, depending on the polarisation, it reflects 63% across c and 69% along c, a contrast of 6 points.", "Between 0.5 and 5 eV, a small sphere of it in water absorbs with its most prominent peak at 2.94 eV, where its cross-section for each volume is 100 μm² per μm³ and ε is −3.6 + 2.6i for the polarisation that absorbs most. The sphere's plasmon needs ε₁ near −3.5 and a small ε₂.", "From 3.03 eV to 3.77 eV, ε₁ is negative for one polarisation and positive for another, and that is the widest of several such stretches. But to count as hyperbolic it has to be larger in size than ε₂ in both, and no such range is 0.05 eV wide. Within that stretch it comes nearest at 3.24 eV, where ε is −2.0 + 2.8i across c and 0.98 + 3.6i along c."]}, "run_times": {"this_property": ["r²SCAN single point with independent-particle optics (16 atoms, 147 k-points, 291 bands, k·p interpolation between the k-points): 3.4 min on 4 vCPUs (AMD EPYC)."]}}